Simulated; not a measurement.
{"series": "Reduction of V(V) with 2 × chloride, at a net charge of q, to V(IV), with no proton", "what_changes": "the net charge q, by protons", "about": "These values are gathered from the members' own records, and the series may have further members that aren't given here. A pair of members is compared in the methods that have both. The methods disagree on it if two put it in opposite orders, each by more than any stated margin, and it's otherwise too close to tell if one is within that margin. Signs are counted likewise. A percentage is null where the mean size is within the margin. Agreement between methods doesn't show that they're right.", "quantities": [{"quantity": "standard potential against the hydrogen electrode, in V, with 12 outer waters", "methods_and_checks": ["Single points in def2-TZVPD and SMD water, with any CCSD(T) in a local approximation (DLPNO) and near its basis limit, on B3LYP-D4's structures and vibrations of the lowest forms that a learned potential proposed, at 25 °C. Any CCSD(T) has ωB97M-V's outer waters. All methods share their arrangements, which scatter by about 6 kJ/mol a solute, so small differences between members may be chance. Against 76 potentials that were measured, or follow from measured constants, ωB97M-V's values with 12 outer waters were 0.20 V off on average (34% of their mean size), with a mean error of +0.12. The other methods' average misses were: PBE0-D3(BJ) 0.19, r²SCAN-D4 0.31, CCSD(T) 0.08 (on 12). Between like-charged cases that differ only in the ion or the ligand, the 104 changes were off by 35% of their measured mean size, and 96% of the 83 of 0.2 V or more had the right sign. Within one oxidation state, the 46 changes were off by 14% of their measured mean size, and 100% of the 35 of 0.2 V or more had the right sign. The check of ωB97M-V, whose marks were 0.3 V, 50% and 85%, was passed."], "members": [{"member": "q = +1", "note": "[VOCl₂(H₂O)₃]⁺ + e⁻ ⇌ [VOCl₂(H₂O)₃].", "ωB97M-V": 1.85, "PBE0-D3(BJ)": 1.68, "r²SCAN-D4": 1.07}, {"member": "q = 0", "note": "[VOCl₂(OH)(H₂O)₂] + e⁻ ⇌ [VOCl₂(OH)(H₂O)]⁻ + H₂O. Its record lists a doubt.", "ωB97M-V": 1.17, "PBE0-D3(BJ)": 1.17, "r²SCAN-D4": 0.52}, {"member": "q = −1", "note": "[VO₂Cl₂]⁻ + H₂O + e⁻ ⇌ [VOCl₂(OH)₂]²⁻.", "ωB97M-V": 0.78, "PBE0-D3(BJ)": 0.56, "r²SCAN-D4": 0.13}], "agreement": {"margin": 0.05, "all methods": {"on_each_member's_sign": {"agree": 3, "disagree": 0}, "on_each_pair's_order": {"agree": 3, "disagree": 0}}, "PBE0-D3(BJ) against ωB97M-V": {"on_each_member's_sign": {"agree": 3, "disagree": 0}, "on_each_pair's_order": {"agree": 3, "disagree": 0}, "mean_difference": -0.13, "mean_absolute_difference_as_percent_of_the_mean_size": 10.3, "mean_absolute_difference_in_changes_between_members_as_percent_of_their_mean_size": 20.6}, "r²SCAN-D4 against ωB97M-V": {"on_each_member's_sign": {"agree": 3, "disagree": 0}, "on_each_pair's_order": {"agree": 3, "disagree": 0}, "mean_difference": -0.693, "mean_absolute_difference_as_percent_of_the_mean_size": 54.7, "mean_absolute_difference_in_changes_between_members_as_percent_of_their_mean_size": 12.1}}}, {"quantity": "standard potential against the hydrogen electrode, in V, with no outer waters", "methods_and_checks": ["Single points in def2-TZVPD and SMD water, with any CCSD(T) in a local approximation (DLPNO) and near its basis limit, on B3LYP-D4's structures and vibrations of the lowest forms that a learned potential proposed, at 25 °C. Each species' form was chosen by ωB97M-V, allowing for outer waters, and so needn't be its lowest without them, or in another method. Against 76 potentials that were measured, or follow from measured constants, ωB97M-V's values with no outer waters were 0.47 V off on average (83% of their mean size), with a mean error of +0.43. The other methods' average misses were: PBE0-D3(BJ) 0.36, r²SCAN-D4 0.27, LC-ωPBE-D3(BJ) 0.44, CCSD(T) 0.29 (on 12). Between like-charged cases that differ only in the ion or the ligand, the 104 changes were off by 29% of their measured mean size, and 99% of the 83 of 0.2 V or more had the right sign. Within one oxidation state, the 46 changes were off by 18% of their measured mean size, and 100% of the 35 of 0.2 V or more had the right sign. The check of ωB97M-V, whose marks were 0.3 V, 50% and 85%, was missed."], "members": [{"member": "q = +1", "note": "[VOCl₂(H₂O)₃]⁺ + e⁻ ⇌ [VOCl₂(H₂O)₃].", "ωB97M-V": 2.33, "PBE0-D3(BJ)": 1.96, "r²SCAN-D4": 1.43, "LC-ωPBE-D3(BJ)": 2.22}, {"member": "q = 0", "note": "[VOCl₂(OH)(H₂O)₂] + e⁻ ⇌ [VOCl₂(OH)(H₂O)]⁻ + H₂O. Its record lists a doubt.", "ωB97M-V": 1.39, "PBE0-D3(BJ)": 1.11, "r²SCAN-D4": 0.57, "LC-ωPBE-D3(BJ)": 1.28}, {"member": "q = −1", "note": "[VO₂Cl₂]⁻ + H₂O + e⁻ ⇌ [VOCl₂(OH)₂]²⁻.", "ωB97M-V": 0.36, "PBE0-D3(BJ)": 0.0, "r²SCAN-D4": -0.4, "LC-ωPBE-D3(BJ)": 0.14}], "agreement": {"margin": 0.05, "all methods": {"on_each_member's_sign": {"agree": 2, "disagree": 1}, "on_each_pair's_order": {"agree": 3, "disagree": 0}}, "PBE0-D3(BJ) against ωB97M-V": {"on_each_member's_sign": {"agree": 2, "disagree": 0, "too_close_to_tell": 1}, "on_each_pair's_order": {"agree": 3, "disagree": 0}, "mean_difference": -0.337, "mean_absolute_difference_as_percent_of_the_mean_size": 24.8, "mean_absolute_difference_in_changes_between_members_as_percent_of_their_mean_size": 4.6}, "r²SCAN-D4 against ωB97M-V": {"on_each_member's_sign": {"agree": 2, "disagree": 1}, "on_each_pair's_order": {"agree": 3, "disagree": 0}, "mean_difference": -0.827, "mean_absolute_difference_as_percent_of_the_mean_size": 60.8, "mean_absolute_difference_in_changes_between_members_as_percent_of_their_mean_size": 7.1}, "LC-ωPBE-D3(BJ) against ωB97M-V": {"on_each_member's_sign": {"agree": 3, "disagree": 0}, "on_each_pair's_order": {"agree": 3, "disagree": 0}, "mean_difference": -0.147, "mean_absolute_difference_as_percent_of_the_mean_size": 10.8, "mean_absolute_difference_in_changes_between_members_as_percent_of_their_mean_size": 5.6}}}]}